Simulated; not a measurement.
{"formula": "La3PO3", "space_group": "C2/m", "property": "elastic stiffness", "method": {"name": "r²SCAN, from the stresses under strains of about 1% with the atoms relaxed, at 0 K", "program": "dft", "known_error": "In our tests of r²SCAN on semiconductors and insulators without moments, the bulk modulus was typically 6% from the measured one (167 crystals), and the shear modulus 4%, mostly too high (57)."}, "notes": ["The constants are the independent ones, in Voigt's notation, with x along a and y in the plane of a and b.", "The first three moduli are a polycrystal's, as Hill's means of Reuss's and Voigt's bounds, and they give the sound speeds and the Debye temperature. The hydrostatic bulk modulus is a single crystal's, in the limit of zero pressure. The minimum conductivity is Cahill's estimate of what vibrations alone would carry in the same solid fully disordered, at high temperature, and isn't the crystal's.", "An elastically stable crystal can still have unstable vibrations.", "The remaining notes are on the crystal's structure and ground state.", "The gap in r²SCAN is typically 20 to 30% too narrow, by our tests."], "structure": {"cell": {"a": 13.786, "b": 3.959, "c": 12.097, "beta": 118.63}, "sites": [["La", "4i", 0.1164, 0, 0.4542], ["La", "4i", 0.1286, 0, 0.8807], ["La", "4i", 0.3435, 0, 0.7921], ["P", "4i", 0.3707, 0, 0.3172], ["O", "4i", 0.0634, 0, 0.2097], ["O", "4i", 0.3126, 0, 0.5864], ["O", "4i", 0.3391, 0, 0.9923]], "relaxed_in": "r²SCAN", "starting_structure": "a calculated one from the Open Quantum Materials Database"}, "values": {"bulk_modulus_GPa": 88.3, "shear_modulus_GPa": 27.4, "young_modulus_GPa": 74.6, "poisson_ratio": 0.36, "elastically_stable": true, "elastic_constants_GPa": {"C11": 124, "C12": 54.0, "C13": 74.6, "C22": 166, "C23": 67.9, "C33": 120, "C44": 31.3, "C55": 37.0, "C66": 13.5, "C15": -14.3, "C25": -6.0, "C35": 3.3, "C46": 1.5}, "density_g_per_cm3": 5.68, "hydrostatic_bulk_modulus_GPa": 87.4, "bulk_modulus_bounds_GPa": [87.4, 89.2], "shear_modulus_bounds_GPa": [24.3, 30.6], "universal_anisotropy_index": 1.3, "bulk_over_shear_modulus": 3.22, "young_moduli_along_x_y_z_GPa": [70.0, 125, 62.0], "linear_compressibilities_along_x_y_z_per_TPa": [4.81, 3.07, 3.56], "longitudinal_sound_speed_km_per_s": 4.69, "transverse_sound_speed_km_per_s": 2.2, "mean_sound_speed_km_per_s": 2.47, "debye_temperature_K": 268, "minimum_lattice_thermal_conductivity_W_per_m_K": 0.67}, "ground_state": {"method": "r²SCAN", "program": "dft", "energy_above_hull_meV_per_atom": 50, "magnetic_order": "none"}, "run_times": {"this_property": ["r²SCAN relaxation in a fixed cell for the elastic constants, 9 runs (14 atoms, 80 k-points): from 11 s (3 steps) to 37 s (6 steps) on 16 vCPUs (AMD EPYC), summing to 3.5 min."]}}